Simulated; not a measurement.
{"formula": "Gd2HfS5", "space_group": "Pnma", "property": "band gap and magnetic moments under pressure", "method": {"name": "r²SCAN, from cells of slightly less and more volume with the shape and atoms relaxed, at 0 K", "program": "dft", "known_error": "In our tests of r²SCAN on nine mostly stiff crystals without moments, the gap's dE/d ln V was on average 1.0 eV from the measured one and its dE/dP 7 meV per GPa, though a soft crystal's error per GPa can be many times that, and those tests say nothing of a magnet's slopes."}, "notes": ["The slopes leave out spin–orbit coupling, which can change them.", "The remaining notes are on the crystal's structure and ground state.", "The gap in r²SCAN is typically 20 to 30% too narrow, by our tests.", "r²SCAN can choose the wrong magnetic order, or give one to a crystal that really has none."], "values": {"gap_slope_with_pressure_meV_per_GPa": -16.4, "gap_slope_with_log_volume_eV": 1.45, "least_direct_gap_slope_with_log_volume_eV": 1.45, "log_moment_slope_with_log_volume": 0.01, "hydrostatic_bulk_modulus_GPa": 88.0}, "structure": {"cell": {"a": 11.547, "b": 7.815, "c": 7.293}, "sites": [["Gd", "8d", 0.1778, 0.002, 0.0261], ["Hf", "4c", 0.4939, 0.25, 0.0744], ["S", "4c", 0.2067, 0.25, 0.3147], ["S", "4c", 0.318, 0.25, 0.837], ["S", "4c", 0.4959, 0.25, 0.4457], ["S", "8d", 0.0904, 0.0356, 0.662]], "relaxed_in": "r²SCAN", "starting_structure": "a calculated one from the Materials Project"}, "ground_state": {"method": "r²SCAN", "program": "dft", "energy_above_hull_meV_per_atom": 0, "band_gap_eV": 1.47, "band_gap_with_spin_orbit_eV": 1.44, "magnetic_order": "antiferromagnetic"}, "notes_on_the_results": {"notes": ["With 2% less and more volume (steps of 0.02 in ln V), and the shape and atoms relaxed, in the same magnetic order, the pressure changes by +1.82 and −1.69 GPa, which is a bulk modulus of 88.0 GPa. Each 1% of volume changes a by 0.42%, b by 0.21% and c by 0.37%.", "The r²SCAN gap changes by −30 meV when squeezed and by +28 meV when stretched, so dE/d ln V is 1.45 eV and dE/dP is −16.4 meV per GPa.", "The gap stays direct, so the least direct gap has nearly the same slope.", "The integral of the spin density's size, which is 1.79 μB per atom, changes by −0.03% when squeezed and by +0.03% when stretched, so d ln m/d ln V is 0.01."]}, "run_times": {"this_property": ["r²SCAN relaxation in a fixed cell, 6 runs (32 atoms, 72 k-points, spin-polarised): from 72 s (3 steps) to 4.0 min (4 steps) on 16 vCPUs, summing to 16 min.", "r²SCAN single point with band energies, 3 runs (32 atoms, 72 k-points, bands at 33 k-points, spin-polarised): 81 s to 4.5 min each on 16 vCPUs (Intel Xeon), summing to 10 min.", "Together these used 6.9 vCPU-hours."]}}